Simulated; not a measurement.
{"formula": "Ba(PF6)F", "space_group": "P-1", "property": "Seebeck coefficient against doping and temperature", "of": {"carriers": "holes"}, "method": {"name": "Boltzmann equation at a constant relaxation time, on r²SCAN's bands with spin–orbit coupling", "program": "The DFT code and BoltzTraP2 26.3.1", "known_error": "In our only tests with gaps over 1 eV in r²SCAN, on three oxides and TiCoSb, whose gaps reach 2.2 eV, it fell short of all 14 measured coefficients, typically by a third."}, "notes": ["BoltzTraP2 interpolated the bands from 283 k-points that symmetry leaves distinct, and misses further points near the edges by about 1 meV.", "Each mass is that of one parabolic band with as many holes and the same conductivity or Seebeck coefficient.", "While one sign of carrier conducts, the coefficient depends on how the relaxation time changes with energy, and not on its length. The second set of values has scattering in proportion to the density of states, which in doped crystals missed measurements by more, nearly always falling short, and sometimes had the wrong sign.", "The highest power factor is sought among the dopings of 10¹⁷ to 10²¹ per cm³ that give the coefficient the carriers' own sign, and leave the Fermi level within 0.5 eV of the gap.", "Doping only moves the Fermi level in the static crystal's bands, which is crude at 10²¹ per cm³. Phonon drag and polarons are left out, and whether the crystal can be so doped or so heated isn't calculated.", "The remaining notes are on the crystal's structure and ground state.", "The gap of a halide in r²SCAN is typically 25 to 35% too narrow, by our tests."], "caution": "Some of these results are doubtful; see the notes after them.", "structure": {"cell": {"a": 4.705, "b": 7.306, "c": 7.516, "alpha": 106.23, "beta": 102.12, "gamma": 90.3}, "sites": [["Ba", "2i", 0.1691, 0.3317, 0.2772], ["P", "2i", 0.3576, 0.1907, 0.7951], ["F", "2i", 0.1096, 0.0691, 0.8459], ["F", "2i", 0.1492, 0.1808, 0.5941], ["F", "2i", 0.2149, 0.386, 0.8942], ["F", "2i", 0.2837, 0.5905, 0.5946], ["F", "2i", 0.3951, 0.6865, 0.2478], ["F", "2i", 0.4367, 0.7954, 0.9973], ["F", "2i", 0.5048, 0.0045, 0.2964]], "relaxed_in": "r²SCAN", "starting_structure": "a guess, made by putting other elements into another crystal's structure, and relaxing or resizing it with learned potentials"}, "values": {"net_doping_per_cm3": [1e+18, 1e+19, 1e+20, 1e+21], "seebeck_coefficient_microvolt_per_K": {"300 K": [721, 522, 322, 109], "600 K": [745, 546, 347, 137], "900 K": [769, 571, 372, 170]}, "seebeck_coefficient_with_scattering_by_density_of_states_microvolt_per_K": {"300 K": [758, 559, 359, 140], "600 K": [762, 563, 363, 145], "900 K": [765, 567, 367, 156]}, "seebeck_coefficient_by_axis_microvolt_per_K": {"best conducting": {"300 K": [721, 522, 322, 109], "600 K": [744, 546, 346, 137], "900 K": [769, 570, 372, 170]}, "second": {"300 K": [693, 496, 298, 105], "600 K": [896, 698, 504, 346], "900 K": [979, 781, 583, 381]}, "third": {"300 K": [698, 501, 304, 120], "600 K": [922, 724, 529, 360], "900 K": [976, 778, 579, 374]}}, "conductivity_over_relaxation_time_1e18_per_ohm_m_s": {"300 K": [0.0075, 0.075, 0.75, 7.4], "600 K": [0.0069, 0.069, 0.68, 6.4], "900 K": [0.0057, 0.057, 0.57, 5.2]}, "conductivity_over_relaxation_time_by_axis_1e18_per_ohm_m_s": {"best conducting": {"300 K": [0.023, 0.23, 2.3, 22], "600 K": [0.021, 0.21, 2.0, 19], "900 K": [0.017, 0.17, 1.7, 15]}, "second": {"300 K": [8.1e-06, 8.1e-05, 0.00079, 0.0065], "600 K": [1e-05, 0.0001, 0.001, 0.012], "900 K": [2.1e-05, 0.00021, 0.0021, 0.026]}, "third": {"300 K": [2.8e-06, 2.8e-05, 0.00027, 0.0023], "600 K": [4e-06, 4e-05, 0.00041, 0.0051], "900 K": [8.9e-06, 8.9e-05, 0.00091, 0.011]}}, "fermi_level_below_the_valence_band_top_eV": {"300 K": [-0.18, -0.12, -0.06, 0.03], "600 K": [-0.37, -0.26, -0.13, 0.01], "900 K": [-0.59, -0.41, -0.23, -0.03]}, "conductivity_mass_in_electron_masses": {"300 K": [3.7, 3.7, 3.7, 3.8], "600 K": [4.1, 4.1, 4.1, 4.4], "900 K": [4.9, 4.9, 5.0, 5.5]}, "seebeck_mass_in_electron_masses": {"300 K": [5.8, 5.8, 5.7, 4.0], "600 K": [3.5, 3.5, 3.4, 2.7], "900 K": [2.8, 2.8, 2.8, 2.5]}, "highest_power_factor_over_relaxation_time_1e10_W_per_m_K2_s": {"300 K": 12, "600 K": 14, "900 K": 15}, "doping_at_that_power_factor_per_cm3": {"300 K": 4e+20, "600 K": 6e+20, "900 K": 8e+20}, "seebeck_coefficient_at_that_power_factor_microvolt_per_K": {"300 K": 188, "600 K": 192, "900 K": 194}, "gap_of_these_bands_eV": 7.38}, "ground_state": {"method": "r²SCAN", "program": "dft", "energy_above_hull_meV_per_atom": 0, "magnetic_order": "none"}, "notes_on_the_results": {"notes": ["The bands have a gap of 7.38 eV, against a gap of 7.39 eV without spin–orbit coupling.", "Within 0.3 eV of their top, the valence bands have maxima at Γ (one valley) and at a point near k = (−0.21, 0.13, 0.02) (2 valleys, 0.27 eV lower). Here k is in the reciprocal axes of the conventional cell. Valleys with a barrier of under 15 meV between them count as one.", "The values without an axis are for grains of all orientations side by side. In so low a symmetry the axes are the conductivity's principal ones, which are found anew at each doping and temperature. It can conduct under 5% as well along the second and along the third as it does at best, so the coefficient there is of little use."]}, "run_times": {"this_property": ["r²SCAN+SOC single point with band energies, 3 runs (18 atoms, 45 k-points): from 18 s (bands at 82 k-points) to 33 s (bands at 170 k-points) on 16 vCPUs (AMD EPYC), summing to 76 s.", "BoltzTraP2, band interpolation and Boltzmann transport (18 atoms, 8 bands, 283 irreducible k-points): 5 s on 4 vCPUs (AMD EPYC).", "BoltzTraP2, band interpolation and search for valleys (18 atoms, 8 bands, 283 irreducible k-points): 4 s on 4 vCPUs (AMD EPYC).", "Together these used 21 vCPU-minutes."]}}